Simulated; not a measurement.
{"formula": "V9O17", "space_group": "P-1", "property": "relaxed structure and formation energy", "method": {"name": "r²SCAN+U (U = 1 eV on V)", "program": "dft", "known_error": "On oxides and halides with a U in our tests, it missed measured formation enthalpies by 0.03 eV per atom and volumes by 1% on average. Its competing phases and elements may have used any of our builds. Put on one zero, their energies agreed within 0.13 meV per atom in nine of ten, but about one magnetic run in fifty ended in another state."}, "notes": ["DFT took every step of the relaxation. No distortion of lower symmetry was looked for, except any that an order of spins or orbitals brings, so the crystal may be unstable against one.", "The hull is built from a list of measured and predicted phases of these elements, in the same method. Most of those were relaxed by a learned potential and then loosely by DFT, which in a few left the potential's cell as it was.", "The energies of the metals with a U, and of O₂, F₂ and Cl₂, each have a shift that is fitted to measured formation enthalpies.", "A label such as V1 counts that element's sites, in the structure's order.", "The formation energy is relative to V's fitted energy and O₂'s fitted energy.", "Our list of phases has no other structure of this formula, so none was compared.", "The relaxed crystal is itself among the listed phases, one from the Materials Project.", "In our tests on oxides, the gap in r²SCAN with a U missed measured ones by 0.5 eV on average, and was about as often too wide as too narrow.", "r²SCAN+U can choose the wrong magnetic order, or give one to a crystal that really has none."], "caution": "Some of these results are doubtful; see the notes after them.", "values": {"formation_energy_eV_per_atom": -2.481, "energy_above_hull_meV_per_atom": 3, "band_gap_eV": 0.06, "gap_is_direct": false, "least_direct_gap_eV": 0.3, "density_g_per_cm3": 4.65, "volume_Å3_per_atom": 10.03, "magnetic_order": "ferromagnetic", "kind_of_order_is_decided_in_this_method": false, "net_moment_μB_per_formula_unit": 11.0, "dimensions_of_bonding": 3, "is_polar": false, "nearest_neighbours_Å": {"V–O": 1.7}, "neighbours": {"V1, V2, V3, V9 and V10": "6 O at 1.81 to 2.13 Å [VO₆ octahedron, uneven bonds, angles 79 to 103°]", "V4, V6 and V8": "6 O at 1.72 to 2.19 Å [VO₆ octahedron, uneven bonds, angles 74 to 107°]", "V5": "6 O at 1.71 to 2.24 Å [VO₆ octahedron, uneven bonds, angles 78 to 102°]", "V7": "6 O (1 at 1.70 and 5 at 1.95 to 2.17 Å) [VO₆ octahedron, uneven bonds, angles 74 to 108°]", "O1": "3 V (1 at 1.72, 1 at 1.97 and 1 at 2.24 Å, the nearest two 128° apart)", "O2, O3, O5, O8, O10, O11, O13, O14 and O16": "3 V at 1.81 to 2.07 Å", "O4 and O17": "3 V (1 at 1.70 to 1.71 and 2 at 2.03 to 2.13 Å)", "O6 and O7": "3 V at 1.83 to 1.96 Å", "O9 and O12": "4 V at 1.95 to 2.19 Å", "O15": "4 V at 1.96 to 2.17 Å"}, "shortest_distances_of_other_pairs_Å": {"V–V": 2.81}, "lowest_mixture_of_other_formulas": [{"formula": "V5O9", "space_group": "P1", "share_of_atoms": 0.538, "formation_energy_eV_per_atom": -2.499, "structure_is_from": "the Materials Project"}, {"formula": "VO2", "space_group": "P2_1/c", "share_of_atoms": 0.462, "formation_energy_eV_per_atom": -2.465, "structure_is_from": "our own calculations"}], "energy_above_that_mixture_meV_per_atom": 3}, "measured": ["Measured: volume 9.96 Å³/atom (diffraction)."], "structure": {"cell": {"a": 5.438, "b": 6.946, "c": 14.538, "alpha": 95.64, "beta": 89.9, "gamma": 107.31}, "sites": [["V", "1a", 0, 0, 0], ["V", "1c", 0, 0.5, 0], ["V", "2i", 0.1487, 0.3924, 0.7755], ["V", "2i", 0.149, 0.8928, 0.7753], ["V", "2i", 0.2718, 0.9038, 0.3339], ["V", "2i", 0.2721, 0.4173, 0.3437], ["V", "2i", 0.302, 0.8059, 0.5467], ["V", "2i", 0.2913, 0.3028, 0.542], ["V", "2i", 0.4252, 0.7995, 0.1075], ["V", "2i", 0.4159, 0.3022, 0.1198], ["O", "2i", 0.0348, 0.816, 0.4579], ["O", "2i", 0.0607, 0.6374, 0.1263], ["O", "2i", 0.0434, 0.1066, 0.7262], ["O", "2i", 0.1057, 0.7582, 0.6384], ["O", "2i", 0.1227, 0.2927, 0.0357], ["O", "2i", 0.1348, 0.6185, 0.3071], ["O", "2i", 0.2077, 0.2719, 0.2198], ["O", "2i", 0.2201, 0.0294, 0.8981], ["O", "2i", 0.3017, 0.546, 0.4815], ["O", "2i", 0.2842, 0.6793, 0.8041], ["O", "2i", 0.2966, 0.0116, 0.0813], ["O", "2i", 0.3551, 0.1878, 0.4054], ["O", "2i", 0.3592, 0.6672, 0.9885], ["O", "2i", 0.3741, 0.4377, 0.6605], ["O", "2i", 0.4616, 0.1037, 0.5716], ["O", "2i", 0.456, 0.398, 0.846], ["O", "2i", 0.4788, 0.9468, 0.2444]], "relaxed_in": "r²SCAN+U (U = 1 eV on V)", "before_relaxation": {"source": "a calculated one from the Materials Project", "space_group": "P-1", "cell": {"a": 5.565, "b": 7.117, "c": 14.73, "alpha": 96.29, "beta": 90.45, "gamma": 108.24}, "sites": [["V", "1a", 0, 0, 0], ["V", "1c", 0, 0.5, 0], ["V", "2i", 0.1579, 0.4116, 0.7742], ["V", "2i", 0.1743, 0.9108, 0.7704], ["V", "2i", 0.2434, 0.8901, 0.3428], ["V", "2i", 0.2498, 0.3869, 0.338], ["V", "2i", 0.3071, 0.8112, 0.5416], ["V", "2i", 0.3093, 0.3147, 0.5448], ["V", "2i", 0.4159, 0.7985, 0.1181], ["V", "2i", 0.4289, 0.301, 0.1102], ["O", "2i", 0.039, 0.819, 0.4523], ["O", "2i", 0.0498, 0.6301, 0.128], ["O", "2i", 0.0512, 0.123, 0.7281], ["O", "2i", 0.1069, 0.7725, 0.6466], ["O", "2i", 0.1242, 0.2912, 0.0336], ["O", "2i", 0.1305, 0.6054, 0.3066], ["O", "2i", 0.1983, 0.2599, 0.2247], ["O", "2i", 0.2047, 0.0268, 0.8918], ["O", "2i", 0.291, 0.5254, 0.4757], ["O", "2i", 0.2918, 0.6971, 0.807], ["O", "2i", 0.2982, 0.0215, 0.0805], ["O", "2i", 0.3481, 0.1836, 0.4041], ["O", "2i", 0.3534, 0.6673, 0.9911], ["O", "2i", 0.3846, 0.4533, 0.6619], ["O", "2i", 0.4647, 0.1167, 0.5696], ["O", "2i", 0.4695, 0.425, 0.8468], ["O", "2i", 0.4741, 0.9389, 0.2501]]}}, "notes_on_the_results": {"notes": ["Through its 6 O, each V shares a face with 0 to 1 V, edges with 2 to 3 V, and corners with 7 to 8 V (V–O–V 119 to 138°).", "The magnetic order is undecided, since the lowest states are too close to rank with confidence.", "Occupations of the d shells' natural orbitals, out of 1 for each spin, with U = 1 eV on V: V1, majority 0.97, 0.38, 0.35, 0.29, 0.20 and minority 0.29, 0.27, 0.15, 0.14, 0.08; V2, majority 0.97, 0.38, 0.29, 0.26, 0.24 and minority 0.30, 0.27, 0.17, 0.15, 0.08; V3, majority 0.96, 0.37, 0.31, 0.28, 0.25 and minority 0.28 × 2, 0.16, 0.15, 0.09; V4, majority 0.94, 0.78, 0.31, 0.25, 0.20 and minority 0.24, 0.22, 0.12, 0.09, 0.07. Other sites are left out.", "The electrons with a U may settle in several states, and this is the lowest that a search found in this cell.", "The band gap is indirect, from a point near k = (0.32, −0.48, 0.12) to Γ. Both edges of the gap belong to the majority spin. The least direct gap within one spin lies at Γ. Here k is in the reciprocal axes of the conventional cell."]}, "run_times": {"relaxation_and_ground_state": ["The learned potential PET-OMat, first guess at the structure, which DFT may not use (52 atoms): 10 s on 4 vCPUs (Intel Xeon).", "r²SCAN+U single point, 140 runs: from 14 s (52 atoms, 12 k-points, spin-polarised, light settings) to 13 min (104 atoms, 36 k-points, spin-polarised, light settings) on 16 vCPUs, summing to 4.5 h.", "r²SCAN+U single point, 2 runs (104 atoms, 96 k-points, spin-polarised): 16 to 18 min each on 32 vCPUs (AMD EPYC).", "r²SCAN+U single point, 4 runs (52 atoms, 12 k-points, spin-polarised, light settings): 25 to 41 s each on 4 vCPUs (AMD EPYC), summing to 2.3 min.", "r²SCAN+U single point (52 atoms, 192 k-points, spin-polarised): 11 s on one H100 GPU.", "r²SCAN+U search for the lowest filling of the orbitals, 3 runs (52 atoms, 6 k-points, spin-polarised, light settings): 32 s to 6.5 min each on 16 vCPUs, summing to 9.6 min.", "r²SCAN+U search for the lowest filling of the orbitals (52 atoms, 6 k-points, spin-polarised, light settings): 96 s on one H100 GPU.", "r²SCAN+U search for the lowest filling of the orbitals (52 atoms, 6 k-points, spin-polarised, light settings): 73 s on 4 vCPUs (AMD EPYC).", "r²SCAN+U relaxation, 17 runs (spin-polarised): from 52 s (52 atoms, 30 k-points, 2 steps) to 39 min (52 atoms, 192 k-points, 15 steps) on 16 vCPUs, summing to 3.7 h.", "r²SCAN+U relaxation (104 atoms, 48 k-points, spin-polarised, 14 steps): 22 min on 32 vCPUs (AMD EPYC).", "r²SCAN+U single point, 10 runs (spin-polarised): from 1.8 min (52 atoms, 60 k-points, light settings) to 31 min (104 atoms, 36 k-points, light settings) on 16 vCPUs, summing to 89 min.", "r²SCAN+U single point, 3 runs (52 atoms, spin-polarised): from 30 s (24 k-points) to 3.5 min (192 k-points) on 16 vCPUs (AMD EPYC), summing to 4.6 min.", "r²SCAN+U relaxation, 2 runs (52 atoms, spin-polarised): 1.8 min (80 k-points, 2 steps) and 2.1 min (40 k-points, 8 steps) on 16 vCPUs (AMD EPYC).", "r²SCAN+U single point with band energies, 2 runs (52 atoms, 192 k-points, spin-polarised): 2.0 min (bands at 22 k-points) and 6.5 min (bands at 250 k-points) on 16 vCPUs (AMD EPYC).", "Together these used 192 vCPU-hours and 1.8 min of an H100."]}}